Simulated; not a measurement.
{"formula": "Sr2(NO3)(OH)3", "space_group": "P-62m", "property": "spin–orbit splittings at the band edges", "method": {"name": "r²SCAN with spin–orbit coupling", "program": "dft", "known_error": "In our tests on 11 semiconductors with no atom heavier than tellurium, r²SCAN's split-off energies were typically 5% under the measured ones (in Carrier and Wei, arXiv:cond-mat/0403409), while its gaps are usually too narrow, and its spin splittings have had only one test against measurement (Sakano et al., arXiv:1205.3005)."}, "notes": ["The bands, and so the gap, were made self-consistent with spin–orbit coupling, with no atom moved.", "The remaining notes are on the crystal's structure and ground state.", "The gap in r²SCAN is typically 20 to 30% too narrow, by our tests."], "structure": {"cell": {"a": 6.596, "c": 3.555}, "sites": [["Sr", "2c", "1/3", "2/3", 0], ["N", "1a", 0, 0, 0], ["H", "3g", 0.3082, 0, 0.5], ["O", "3f", 0.8102, 0, 0], ["O", "3g", 0.4543, 0, 0.5]], "relaxed_in": "r²SCAN", "starting_structure": "a measured one from the Crystallography Open Database"}, "values": {"r²SCAN_gap_without_the_coupling_eV": 3.37, "r²SCAN_gap_with_the_coupling_eV": 3.37, "valence_top_at": "K", "conduction_bottom_at": "A", "valence_spin_splitting_meV": 0, "conduction_spin_splitting_meV": 0, "conduction_spin_splitting_coefficient_α_eV_Å": "under 0.05"}, "ground_state": {"method": "r²SCAN", "program": "dft", "energy_above_hull_meV_per_atom": 0, "magnetic_order": "none"}, "notes_on_the_results": {"notes": ["Without the coupling, the valence edge at K has three levels within 196 meV. With it, the second pair of levels there lies 198 meV lower than the first, and the third 199 meV lower. The closest fit to one threefold level has a split-off energy of 2.7 meV. That doesn't count as a value, since unrelated levels can fit so small an energy by chance.", "Without the coupling, the conduction edge isn't a threefold level that lies clear of the other bands, so it gets no split-off energy.", "Spins at the valence edge: the band's two branches lie within 1 meV of each other. The edge is a valley away from the k-points at which time reversal makes them meet, so it has no linear coefficient.", "Spins at the conduction edge: the band's two branches lie within 1 meV of each other. Near A they have no splitting that is linear in k, or one with a coefficient under 0.05 eV Å."]}, "run_times": {"this_property": ["r²SCAN+SOC single point with band energies (12 atoms, 112 k-points, with a search for the band edges over many further k-points): 15 s on 16 vCPUs (Intel Xeon)."]}}